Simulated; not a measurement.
{"formula": "RuW2Te4", "space_group": "P1", "property": "electric field gradients and quadrupole couplings", "method": {"name": "r²SCAN+rVV10", "program": "dft", "known_error": "In our tests on 74 crystals, 83 quadrupole couplings of various elements lay typically 10% from the measured ones, and within 25% four times in five, though small ones can be far off."}, "notes": ["The gradients are for atoms at rest. Vzz is the tensor's principal value of largest size. A coupling is the size of eQVzz/h, for the isotope's tabulated quadrupole moment Q (Stone, IAEA, INDC(NDS)-0833, 2021). A site's number counts its element's sites in the structure's order.", "Spin–orbit coupling is left out, which can move the gradients at and beside W and Te. In our tests it moved some heavy elements' by next to nothing, and Bi's in Bi₂Se₃ by over half.", "We haven't compared a gradient at W1, W2, W3 and W4 with measurement, so the known error doesn't cover it.", "The remaining notes are on the crystal's structure and ground state.", "The ground state's two gaps alone don't show whether spin–orbit coupling has inverted the bands.", "With spin–orbit coupling a gap in r²SCAN+rVV10 is usually too narrow, unless the bands are inverted, so it needn't be nearer the real one than the gap without."], "caution": "Some of these results are doubtful; see the notes after them.", "structure": {"cell": {"a": 7.042, "b": 7.111, "c": 7.123, "alpha": 92.56, "beta": 93.6, "gamma": 94.99}, "sites": [["Ru", "1a", 0, 0, 0], ["Ru", "1a", 0.1301, 0.6908, 0.1634], ["W", "1a", 0.0855, 0.4944, 0.8189], ["W", "1a", 0.2968, 0.8284, 0.8624], ["W", "1a", 0.7926, 0.6523, 0.9497], ["W", "1a", 0.9597, 0.7901, 0.6588], ["Te", "1a", 0.1669, 0.1304, 0.6859], ["Te", "1a", 0.2852, 0.6262, 0.522], ["Te", "1a", 0.3313, 0.0261, 0.2001], ["Te", "1a", 0.4209, 0.5043, 0.0366], ["Te", "1a", 0.6677, 0.9785, 0.7845], ["Te", "1a", 0.7413, 0.4475, 0.6141], ["Te", "1a", 0.8228, 0.8528, 0.2856], ["Te", "1a", 0.9186, 0.3529, 0.1458]], "relaxed_in": "r²SCAN+rVV10", "starting_structure": "a guess, made by putting other elements into another crystal's structure, and relaxing or resizing it with learned potentials"}, "values": {"sites": {"Ru1": {"Vzz_1e21_V_per_m2": 5.58, "asymmetry": 0.87, "Vzz_axis": "towards a neighbouring Ru", "isotope": "101Ru", "quadrupole_coupling_size_MHz": 62.0, "highest_NQR_line_MHz": 16.8}, "Ru2": {"Vzz_1e21_V_per_m2": -5.79, "asymmetry": 0.54, "Vzz_axis": "at 43° to its shortest bond (to Te)", "isotope": "101Ru", "quadrupole_coupling_size_MHz": 64.4, "highest_NQR_line_MHz": 18.4}, "W1": {"Vzz_1e21_V_per_m2": -14.4, "asymmetry": 0.84}, "W2": {"Vzz_1e21_V_per_m2": -19.8, "asymmetry": 0.27}, "W3": {"Vzz_1e21_V_per_m2": -18.0, "asymmetry": 0.3}, "W4": {"Vzz_1e21_V_per_m2": 17.0, "asymmetry": 0.4}, "Te1": {"Vzz_1e21_V_per_m2": -24.6, "asymmetry": 0.85}, "Te2": {"Vzz_1e21_V_per_m2": 18.6, "asymmetry": 0.61}, "Te3": {"Vzz_1e21_V_per_m2": -27.4, "asymmetry": 0.59}, "Te4": {"Vzz_1e21_V_per_m2": 24.6, "asymmetry": 0.44}, "Te5": {"Vzz_1e21_V_per_m2": 20.9, "asymmetry": 0.54}, "Te6": {"Vzz_1e21_V_per_m2": -5.5, "asymmetry": 0.46}, "Te7": {"Vzz_1e21_V_per_m2": -21.6, "asymmetry": 0.12}, "Te8": {"Vzz_1e21_V_per_m2": 24.0, "asymmetry": 0.13}}}, "ground_state": {"method": "r²SCAN+rVV10", "program": "dft", "energy_above_hull_meV_per_atom": 56, "magnetic_order": "none"}, "notes_on_the_results": {"notes": ["By Löwdin's projections, Ru1's d orbitals hold 7.36 electrons, and dxy + dx²−y² − (dxz + dyz)/2 − dz² is +0.12, with z along the axis of Vzz; Ru2's d orbitals hold 7.35 electrons, and dxy + dx²−y² − (dxz + dyz)/2 − dz² is −0.13, with z along the axis of Vzz. These counts move charge from anions to cations, so they compare only between sites with like neighbours, and to about 0.03 electron. A positive imbalance makes Vzz more positive, but uneven p orbitals, which aren't counted, often outweigh it.", "Where the asymmetry is near 1, Vzz's sign and axis say little.", "The remaining notes are on the crystal's structure and ground state.", "In r²SCAN+rVV10, a gap as narrow as this crystal's is often half the real one, or less."]}, "run_times": {"this_property": ["r²SCAN+rVV10 single point with electric field gradients (14 atoms, 120 k-points): 46 s on 16 vCPUs (AMD EPYC).", "r²SCAN+rVV10 single point (14 atoms, 120 k-points): 60 s on 16 vCPUs (AMD EPYC).", "Together these used 28 vCPU-minutes."]}}